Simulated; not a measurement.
{"formula": "K2CdNiCl6", "space_group": "R-3m", "property": "relaxed structure and formation energy", "method": {"name": "r²SCAN+U+rVV10 (U = 2.4 eV on Ni)", "program": "dft", "known_error": "On oxides and halides with a U in our tests, it missed measured formation enthalpies by 0.03 eV per atom and volumes by 2% on average. Its competing phases and elements may have used any of our builds. Put on one zero, their energies agreed within 0.13 meV per atom in nine of ten, but about one magnetic run in fifty ended in another state."}, "notes": ["A learned potential took the relaxation's first steps, and DFT finished it. No distortion of lower symmetry was looked for, except any that an order of spins or orbitals brings, so the crystal may be unstable against one.", "The hull is built from a list of measured and predicted phases of these elements, in the same method. Most of those were relaxed by a learned potential and then loosely by DFT, which in a few left the potential's cell as it was.", "The energies of the metals with a U, and of O₂, F₂ and Cl₂, each have a shift that is fitted to measured formation enthalpies.", "A label such as K1 counts that element's sites, in the structure's order.", "The formation energy is relative to bcc K, hcp Cd, Ni's fitted energy and Cl₂'s fitted energy.", "Our list of phases has no other structure of this formula, so none was compared.", "Its gap is called direct or indirect in the zone of the magnetic cell, which is twice as large as the crystal's primitive cell and folds its bands.", "In our tests on five chlorides and bromides, the gap in r²SCAN with a U was up to 1.5 eV too narrow.", "r²SCAN+U+rVV10 can choose the wrong magnetic order, or give one to a crystal that really has none."], "structure": {"cell": {"a": 6.974, "c": 35.843}, "sites": [["K", "6c", 0, 0, 0.1279], ["K", "6c", 0, 0, 0.2957], ["Cd", "6c", 0, 0, 0.414], ["Ni", "3a", 0, 0, 0], ["Ni", "3b", 0, 0, 0.5], ["Cl", "18h", 0.1606, 0.8394, 0.0389], ["Cl", "18h", 0.1644, 0.8356, 0.4608]], "relaxed_in": "r²SCAN+U+rVV10 (U = 2.4 eV on Ni)", "before_relaxation": {"source": "a calculated one from the Alexandria database", "space_group": "R-3m", "cell": {"a": 7.089, "c": 36.681}, "sites": [["K", "6c", 0, 0, 0.1267], ["K", "6c", 0, 0, 0.3], ["Cd", "6c", 0, 0, 0.4134], ["Ni", "3a", 0, 0, 0], ["Ni", "3b", 0, 0, 0.5], ["Cl", "18h", 0.1594, 0.8406, 0.0386], ["Cl", "18h", 0.16, 0.84, 0.4615]]}}, "values": {"formation_energy_eV_per_atom": -1.592, "energy_above_hull_meV_per_atom": 50, "band_gap_eV": 2.74, "gap_is_direct": false, "least_direct_gap_eV": 2.85, "density_g_per_cm3": 3.05, "volume_Å3_per_atom": 25.16, "magnetic_order": "antiferromagnetic", "kind_of_order_is_decided_in_this_method": true, "net_moment_μB_per_formula_unit": 0.0, "dimensions_of_bonding": 3, "is_polar": false, "nearest_neighbours_Å": {"Ni–Cl": 2.39, "Cd–Cl": 2.57, "K–Cl": 3.45}, "neighbours": {"K1 and K2": "12 Cl at 3.45 to 3.81 Å", "Cd": "6 Cl (3 at 2.57 and 3 at 2.60 Å) [CdCl₆ octahedron, angles 83 to 94°]", "Ni1": "6 Cl at 2.39 Å [NiCl₆ octahedron]", "Ni2": "6 Cl at 2.43 Å [NiCl₆ octahedron]", "Cl1 and Cl2": "1 Ni at 2.39 to 2.43 Å, 1 Cd at 2.57 to 2.60 Å (Ni–Cl–Cd 75 to 180°) and 4 K at 3.45 to 3.81 Å"}, "shortest_distances_of_other_pairs_Å": {"Cd–Ni": 3.08}, "lowest_mixture_of_other_formulas": [{"formula": "KCdCl3", "space_group": "Pnma", "share_of_atoms": 0.5, "formation_energy_eV_per_atom": -1.751, "structure_is_from": "the Materials Project"}, {"formula": "KNiCl3", "space_group": "Pnma", "share_of_atoms": 0.5, "formation_energy_eV_per_atom": -1.532, "structure_is_by_analogy": true}], "energy_above_that_mixture_meV_per_atom": 50}, "notes_on_the_results": {"notes": ["Through its 6 Cl, Cd shares a face with 1 Ni, and corners with 3 Ni. Through its 6 Cl, Ni1 shares corners with 6 Cd. Through its 6 Cl, Ni2 shares faces with 2 Cd. That count leaves out K.", "The KNiCl₃ in the mixture lies 2 meV per atom below a measured form, which is in space group P6_3cm (COD 2106118).", "Occupations of the d shells' natural orbitals, out of 1 for each spin, with U = 2.4 eV on Ni: Ni1, majority 1.00 × 3, 0.99 × 2 and minority 1.00 × 3, 0.17 × 2; Ni2, majority 1.00 × 5 and minority 1.00 × 3, 0.17 × 2."]}, "run_times": {"relaxation_and_ground_state": ["The learned potential PET-OMat, first guess at the structure, which DFT may not use (20 atoms): 5 s on 4 vCPUs (AMD EPYC).", "r²SCAN+U+rVV10 single point, 5 runs (20 atoms): from 9 s (16 k-points, light settings) to 27 s (25 k-points, spin-polarised) on 4 vCPUs (Intel Xeon), summing to 84 s.", "r²SCAN+U+rVV10 single point, 7 runs (spin-polarised): from 13 s (40 atoms, 8 k-points, light settings) to 80 s (80 atoms, 8 k-points, light settings) on 16 vCPUs (Intel Xeon), summing to 3.7 min.", "r²SCAN+U+rVV10 relaxation (20 atoms, 25 k-points, spin-polarised, 6 steps): 21 s on 16 vCPUs (Intel Xeon).", "r²SCAN+U+rVV10 single point with band energies, 2 runs (40 atoms, 54 k-points, spin-polarised): 2.3 min (bands at 37 k-points) and 2.7 min (bands at 57 k-points) on 16 vCPUs (Intel Xeon).", "Together these used 2.5 vCPU-hours."]}}